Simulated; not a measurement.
{"formula": "TiHg", "space_group": "P4/mmm", "property": "altermagnetism and spin splitting", "method": {"name": "r²SCAN", "program": "dft", "known_error": "Its classing of a given order agreed with a second analysis for all 137 antiferromagnets in our tests, so it is as sure as the calculated order and structure."}, "notes": ["The values leave out spin–orbit coupling.", "The remaining notes are on the crystal's structure and ground state.", "r²SCAN can give a metal moments that are too large, or that the real one lacks, and can choose the wrong order."], "structure": {"cell": {"a": 3.013, "c": 4.099}, "sites": [["Ti", "1a", 0, 0, 0], ["Hg", "1d", 0.5, 0.5, 0.5]], "relaxed_in": "r²SCAN", "starting_structure": "a measured one from the Crystallography Open Database"}, "values": {"is_altermagnet": false, "largest_spin_moment_within_a_sphere_μB": 1.0}, "ground_state": {"method": "r²SCAN", "program": "dft", "energy_above_hull_meV_per_atom": 0, "magnetic_order": "antiferromagnetic"}, "notes_on_the_results": {"notes": ["In the calculated order, spins are parallel out to 3.01 Å, and opposed in all of the Ti–Ti pairs at 4.10 Å and in none at 4.26 Å. The real crystal's pattern can be another.", "It isn't an altermagnet, since a translation takes one spin's atoms to the other's, which makes the two spins' bands the same at every k-point. None of the orders that were searched is one."]}}